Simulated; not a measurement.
{"material": "amorphous SiO₂/largely crystalline HfO₂ with an oxide layer of 50% Be and 50% Ra", "family": "dipole layers between amorphous silica and largely crystalline hafnia", "design": {"dopant": "Ra", "codopant": "Be", "share": 50}, "added_cations_1e14_per_cm2": {"Be": 3.63, "Ra": 3.63}, "method": "Learned potentials made this structure. NEP89 quenched the two films, and PET-MAD relaxed them, and then, with every mass set to 25 u, melted the middle of the stack at 5000 K, held it at 3200 K for 4.5 ps, cooled it to 1400 K in 9 ps and then to 100 K, and relaxed it. r²SCAN at 500 eV (PAW, Γ point, dipole correction) then relaxed it for up to 12 steps, towards 0.12 eV/Å. Atoms tagged 0 stayed where the potentials put them, and those tagged 2 moved as one body. The undoped stacks' and crystalline oxides' values were calculated beforehand in the DFT code, with the same PAW files. A threshold shift is the vacuum step of a blank, which is the same stack with a layer of HfO₂, less this stack's.", "check_against_measurements": "This method missed its check: for six elements, differences between mean shifts were 0.32 V off, where 0.25 was allowed and predicting no change gives 0.44. That supports a large change's direction, and not its size. The other quantities are unchecked. No measured shift was compared for Be. No measured shift was compared for Ra.", "limits": "There is no silicon channel, gate metal or fixed charge, and the layer was put at the interface by hand. The potentials have no explicit long-range electrostatics. PET-MAD's energies favour large dipoles more than r²SCAN's do, so it probably exaggerates differences between layers. The slab's free faces can set its gap. The melt's height is fixed by an assumed volume for each oxide, which the added thickness mostly repeats.", "note": "This is one small glass. Its step scatters from glass to glass by 0.6 to 1.2 V, depending on the layer, so only the mean of many is a prediction. A state's shares are as the DFT code divides it among the atoms, and another division would give other shares.", "zero_of_the_shifts": "The blank only adds HfO₂ to HfO₂, which should shift nothing, yet its vacuum step lies 0.26 ± 0.05 V from that of the stack with no layer, for an unknown cause. So the zero of these shifts is unsure by about that much, and those from the blank were mostly more negative than the measured ones.", "threshold_shift_of_all_cells_V": {"mean": -0.628, "standard_error": 0.077, "cells": 128, "mean_from_the_stack_with_no_layer": -0.363}, "r2SCAN": {"vacuum_step_hafnia_less_silica_eV": -0.467, "slab_gap_eV": 4.291, "highest_filled_state_shares": {"O": 0.95, "Si": 0.0, "Hf": 0.04, "Be": 0.01, "Ra": 0.01}, "lowest_empty_state_shares": {"O": 0.61, "Si": 0.29, "Hf": 0.07, "Be": 0.01, "Ra": 0.02}, "threshold_shift_V": -0.8, "largest_force_left_eV_per_angstrom": 0.075, "dopants": {"Be": {"effective_coordination_number": 3.06, "oxygen_bond_angstrom": 1.575, "share_of_its_oxygens_on_Si": 0.5, "share_of_its_oxygens_on_Hf": 0.64}, "Ra": {"effective_coordination_number": 5.89, "oxygen_bond_angstrom": 2.826, "share_of_its_oxygens_on_Si": 0.36, "share_of_its_oxygens_on_Hf": 0.82}}, "Si_O_Si_bridges": 40, "oxygens_on_one_Si": 16, "O_O_bonds": 0}, "structure_from_the_learned_potentials": {"cell_angstrom": [10.5, 10.5, 29.0], "elements": "O O Si O O O O O O Si Si O Si Si Si O O O Si O O O Si O O O Si Si O O Si O O O Si O Si O O Si O O O O O Si O Si O Si Si O O Si Si Si O O O O O Si O O O O Si Si O O O O Hf O O Hf Hf O O Hf O O O Hf O O O O O O O O O Hf O O O Hf Hf O O Hf O Hf O O Hf O Hf O Hf O O O Hf O Hf Hf O O O O O Hf Hf O Hf Hf Hf Hf O O O O O O Hf O O O O Hf O O O O O Be Be Ra Ra Ra O O Be O O O Be Ra", "tags": "0111101110000010111110111110000101101110001000100110001101101110110101012112212111112221121122221122211112222121211112222211211211111122112222221111111111111111", "positions_angstrom": [[4.499, 5.243, 8.082], [2.093, 2.758, 9.69], [4.38, 3.306, 13.199], [7.992, 6.237, 13.514], [1.07, 9.04, 9.434], [5.368, 9.921, 7.912], [7.417, 2.305, 14.419], [0.305, 10.093, 13.461], [8.855, 8.493, 8.875], [0.792, 3.009, 8.732], [7.914, 2.068, 6.458], [8.447, 5.785, 8.591], [2.76, 0.124, 5.718], [0.438, 2.083, 5.948], [8.553, 7.018, 9.592], [2.792, 8.955, 5.304], [9.754, 9.946, 11.01], [7.287, 7.017, 10.557], [10.076, 8.767, 9.944], [9.582, 3.729, 14.737], [10.251, 1.82, 12.117], [0.823, 3.657, 5.563], [2.246, 9.31, 10.568], [6.089, 0.9, 9.954], [9.897, 7.209, 10.56], [5.983, 9.068, 11.382], [2.381, 3.793, 10.906], [3.788, 9.513, 8.105], [1.086, 4.467, 8.014], [6.609, 2.054, 5.453], [2.963, 7.455, 6.135], [3.096, 5.131, 10.42], [4.731, 3.863, 5.828], [4.792, 1.943, 14.012], [4.488, 5.559, 9.641], [4.02, 1.155, 5.299], [10.115, 4.569, 16.028], [3.534, 9.679, 9.685], [2.324, 8.253, 11.699], [8.201, 5.135, 7.134], [9.337, 1.757, 5.705], [6.716, 5.608, 6.565], [3.338, 2.811, 11.874], [8.079, 3.522, 7.162], [2.84, 0.066, 7.337], [6.01, 0.874, 8.327], [5.678, 4.764, 10.326], [5.057, 2.26, 5.985], [9.622, 5.495, 6.364], [10.069, 3.238, 11.347], [5.729, 0.168, 11.367], [3.342, 8.028, 7.612], [1.396, 0.926, 5.257], [5.08, 5.308, 6.553], [0.22, 0.262, 12.051], [6.284, 1.229, 14.038], [7.493, 1.018, 7.648], [1.747, 0.348, 11.269], [3.496, 4.265, 14.041], [1.676, 6.366, 6.152], [5.853, 3.824, 12.675], [6.494, 6.538, 14.023], [10.015, 3.016, 9.732], [4.261, 6.503, 5.754], [4.705, 7.131, 10.051], [8.88, 5.646, 16.357], [0.707, 5.04, 6.501], [5.871, 7.528, 11.089], [0.707, 1.94, 7.53], [0.96, 4.118, 11.634], [5.08, 1.998, 7.598], [4.248, 0.422, 11.849], [9.071, 4.835, 22.204], [4.855, 6.094, 17.283], [10.37, 3.642, 17.32], [3.82, 2.249, 23.309], [7.32, 2.25, 23.311], [2.86, 7.478, 18.65], [5.568, 6.198, 23.684], [3.818, 5.621, 19.194], [2.094, 5.118, 20.19], [8.927, 7.644, 20.202], [4.965, 0.566, 19.433], [0.291, 7.852, 19.915], [0.316, 8.972, 21.928], [9.072, 3.393, 23.733], [3.819, 8.971, 21.925], [5.426, 8.497, 19.904], [6.701, 0.71, 12.557], [3.823, 6.25, 21.725], [3.244, 7.192, 15.493], [1.469, 2.533, 19.684], [7.314, 8.97, 21.926], [9.064, 10.084, 22.211], [7.317, 6.251, 21.725], [9.065, 0.95, 23.683], [6.32, 5.1, 14.852], [0.507, 4.365, 19.127], [5.567, 10.088, 22.214], [7.324, 3.721, 21.917], [2.068, 3.391, 23.727], [3.891, 9.339, 18.876], [8.468, 8.781, 15.76], [9.433, 7.609, 17.01], [9.869, 1.018, 18.031], [0.32, 6.252, 21.724], [5.572, 4.838, 22.202], [5.568, 0.953, 23.69], [0.316, 7.494, 23.314], [0.258, 6.418, 18.424], [3.818, 7.496, 23.314], [7.382, 7.233, 17.882], [9.063, 8.639, 23.738], [5.771, 5.577, 19.927], [7.932, 4.111, 13.704], [4.306, 3.528, 19.066], [1.968, 6.658, 16.816], [0.318, 2.248, 23.308], [2.067, 6.196, 23.68], [3.822, 3.72, 21.915], [2.068, 0.949, 23.681], [0.315, 1.001, 21.724], [0.55, 7.823, 15.959], [6.678, 9.253, 16.54], [7.314, 7.495, 23.315], [7.592, 10.163, 17.985], [0.67, 0.708, 19.449], [2.067, 10.083, 22.209], [6.953, 7.268, 19.913], [3.56, 1.913, 19.778], [9.316, 10.387, 20.156], [1.853, 9.569, 20.118], [2.447, 4.914, 17.755], [2.651, 0.674, 18.398], [3.825, 1.001, 21.726], [2.067, 8.638, 23.736], [6.709, 5.471, 16.86], [10.212, 8.991, 18.308], [7.315, 1.001, 21.727], [0.32, 3.721, 21.913], [5.565, 8.642, 23.743], [2.071, 4.835, 22.202], [9.068, 6.198, 23.682], [5.57, 3.395, 23.728], [9.267, 4.471, 20.032], [6.599, 3.664, 17.278], [0.972, 5.288, 15.581], [4.564, 7.403, 16.219], [5.837, 5.007, 11.754], [0.933, 6.994, 13.342], [7.496, 2.309, 19.242], [3.716, 3.111, 16.418], [6.256, 0.152, 15.216], [6.002, 7.565, 15.175], [3.059, 1.206, 11.612], [4.746, 8.83, 17.124], [8.784, 3.979, 11.918], [5.667, 6.556, 12.496], [9.028, 10.162, 18.605], [9.668, 0.829, 15.443]]}, "structure_after_r2SCAN": {"cell_angstrom": [10.5, 10.5, 29.0], "elements": "O O Si O O O O O O Si Si O Si Si Si O O O Si O O O Si O O O Si Si O O Si O O O Si O Si O O Si O O O O O Si O Si O Si Si O O Si Si Si O O O O O Si O O O O Si Si O O O O Hf O O Hf Hf O O Hf O O O Hf O O O O O O O O O Hf O O O Hf Hf O O Hf O Hf O O Hf O Hf O Hf O O O Hf O Hf Hf O O O O O Hf Hf O Hf Hf Hf Hf O O O O O O Hf O O O O Hf O O O O O Be Be Ra Ra Ra O O Be O O O Be Ra", "tags": "0111101110000010111110111110000101101110001000100110001101101110110101012112212111112221121122221122211112222121211112222211211211111122112222221111111111111111", "positions_angstrom": [[4.499, 5.243, 8.082], [2.107, 2.742, 9.664], [4.418, 3.32, 13.184], [7.96, 6.24, 13.592], [1.079, 9.004, 9.499], [5.368, 9.921, 7.912], [7.435, 2.31, 14.438], [0.48, 10.181, 13.624], [8.864, 8.476, 9.036], [0.792, 3.009, 8.732], [7.914, 2.068, 6.458], [8.447, 5.785, 8.591], [2.76, 0.124, 5.718], [0.438, 2.083, 5.948], [8.581, 6.96, 9.667], [2.792, 8.955, 5.304], [9.858, 9.766, 11.243], [7.321, 6.92, 10.641], [10.124, 8.669, 10.084], [9.534, 3.816, 14.948], [10.243, 1.752, 12.11], [0.823, 3.657, 5.563], [2.284, 9.3, 10.599], [6.098, 0.899, 9.951], [9.955, 7.079, 10.592], [6.072, 9.06, 11.326], [2.415, 3.744, 10.91], [3.788, 9.513, 8.105], [1.086, 4.467, 8.014], [6.609, 2.054, 5.453], [2.963, 7.455, 6.135], [3.127, 5.081, 10.408], [4.731, 3.863, 5.828], [4.802, 1.979, 14.045], [4.516, 5.535, 9.657], [4.02, 1.155, 5.299], [10.072, 4.696, 16.215], [3.535, 9.693, 9.671], [2.426, 8.23, 11.704], [8.201, 5.135, 7.134], [9.337, 1.757, 5.705], [6.716, 5.608, 6.565], [3.397, 2.763, 11.854], [8.079, 3.522, 7.162], [2.84, 0.066, 7.337], [6.01, 0.874, 8.327], [5.705, 4.736, 10.333], [5.057, 2.26, 5.985], [9.622, 5.495, 6.364], [10.1, 3.196, 11.384], [5.77, 0.152, 11.378], [3.342, 8.028, 7.612], [1.396, 0.926, 5.257], [5.08, 5.308, 6.553], [0.305, 0.23, 12.172], [6.286, 1.243, 14.071], [7.493, 1.018, 7.648], [1.79, 0.323, 11.316], [3.511, 4.335, 13.931], [1.676, 6.366, 6.152], [5.902, 3.828, 12.685], [6.46, 6.534, 14.107], [10.029, 3.018, 9.75], [4.261, 6.503, 5.754], [4.758, 7.108, 10.062], [8.868, 5.814, 16.493], [0.707, 5.04, 6.501], [5.908, 7.507, 11.129], [0.707, 1.94, 7.53], [1.008, 4.031, 11.661], [5.08, 1.998, 7.598], [4.283, 0.356, 11.857], [9.009, 5.053, 22.434], [4.851, 6.163, 17.466], [10.272, 3.826, 17.55], [3.757, 2.466, 23.539], [7.257, 2.467, 23.541], [2.853, 7.563, 18.846], [5.506, 6.416, 23.914], [3.789, 5.686, 19.398], [2.056, 5.267, 20.41], [8.839, 7.812, 20.428], [4.917, 0.546, 19.868], [0.201, 8.006, 20.162], [0.253, 9.19, 22.158], [9.01, 3.611, 23.963], [3.757, 9.189, 22.155], [5.349, 8.458, 20.054], [6.704, 0.703, 12.589], [3.761, 6.467, 21.955], [3.22, 7.256, 15.71], [1.438, 2.639, 19.884], [7.251, 9.188, 22.156], [9.002, 10.302, 22.441], [7.255, 6.469, 21.955], [9.003, 1.167, 23.913], [6.291, 5.088, 14.927], [0.472, 4.498, 19.339], [5.505, 10.306, 22.444], [7.262, 3.939, 22.147], [2.006, 3.609, 23.957], [3.856, 9.417, 19.079], [8.451, 8.869, 15.947], [9.417, 7.749, 17.234], [9.845, 1.152, 18.198], [0.258, 6.47, 21.954], [5.51, 5.055, 22.432], [5.506, 1.17, 23.92], [0.254, 7.712, 23.544], [0.223, 6.567, 18.676], [3.756, 7.713, 23.544], [7.35, 7.338, 18.048], [9.001, 8.857, 23.968], [5.709, 5.617, 20.209], [7.967, 4.127, 13.79], [4.289, 3.577, 19.219], [1.936, 6.762, 17.062], [0.256, 2.466, 23.538], [2.005, 6.414, 23.91], [3.76, 3.938, 22.145], [2.005, 1.167, 23.911], [0.253, 1.218, 21.954], [0.56, 7.981, 16.24], [6.664, 9.357, 16.684], [7.252, 7.713, 23.545], [7.53, 10.339, 18.102], [0.597, 0.83, 19.626], [2.005, 10.301, 22.439], [6.893, 7.31, 20.073], [3.511, 1.994, 19.948], [9.236, 10.609, 20.358], [1.786, 9.697, 20.327], [2.403, 5.002, 17.98], [2.688, 0.755, 18.566], [3.763, 1.218, 21.956], [2.005, 8.856, 23.966], [6.723, 5.621, 16.92], [10.113, 9.147, 18.552], [7.253, 1.219, 21.957], [0.258, 3.939, 22.143], [5.502, 8.86, 23.973], [2.009, 5.053, 22.432], [9.006, 6.416, 23.912], [5.508, 3.613, 23.958], [9.237, 4.662, 20.259], [6.63, 3.845, 17.405], [0.94, 5.408, 15.786], [4.534, 7.475, 16.451], [5.907, 5.003, 11.762], [1.138, 7.227, 13.64], [7.424, 2.507, 19.497], [3.839, 3.44, 16.451], [6.261, 0.161, 15.247], [6.008, 7.545, 15.301], [3.107, 1.166, 11.66], [4.739, 8.921, 17.305], [8.843, 3.945, 12.012], [5.664, 6.567, 12.542], [8.95, 10.359, 18.788], [9.646, 0.907, 15.589]]}, "run_times": ["melt and quench of 2 cells with the learned potential PET-MAD, 64 runs (160 atoms): 2,158 to 6,108 s each on 4 vCPUs (AMD EPYC, Intel Xeon).", "r²SCAN relaxation, 128 runs (160 atoms): 242 to 1,417 s each on 16 vCPUs (AMD EPYC, Intel Xeon).", "HSE06 single point, 4 runs (160 atoms): 644 to 973 s each on 16 vCPUs (AMD EPYC, Intel Xeon)."]}